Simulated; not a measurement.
{"formula": "HgCdO2", "space_group": "C2/m", "property": "core-level shift in X-ray photoemission", "of": {"line": "O 1s", "reference": "IrO₂, in space group 136"}, "method": {"name": "r²SCAN without spin–orbit coupling, with a core electron taken out of one atom in a supercell of 60 atoms, and the valence electrons relaxed (ΔSCF). Our own script subtracts the reference crystal's result", "program": "VASP 6.6.1, with our DFT code and pydefect 0.10.1 for a charged supercell's images", "known_error": "In our tests on 16 lines of oxides with a gap, 11 shifts were 0.4 to 1.5 eV above the measured ones, by 1.1 on average, and the others, which were Ti's and those of the narrow-gap Bi₂O₂Se, were up to 0.8 below them."}, "notes": ["The hole leaves the supercell charged. The screening part includes a correction of +0.41 eV for its periodic images, with the electrons' permittivity of 4.6 to 6.3 that our DFT code gives in r²SCAN.", "Counted from the valence band's top, as the known error's measurements of such crystals are too, a shift tells as much of that top as of the atom's charge. Counted from the Fermi level, as most spectra are, the line would lie higher by up to that top's real distance from the conduction band. The top is r²SCAN's, whose error differs between kinds of state, so a small shift between two crystals with unlike tops may be the functional's.", "A positive shift is a higher binding energy than the reference's. The initial-state part is from the level's depth in the ground state, and the screening part is positive where the hole is screened less well than in the reference. Satellites, vibrations and surfaces are left out.", "The level's depth is from the crystal's own cell, and the screening part from two runs of the supercell with the same settings, with the hole and without. There the hole's atom is a species of its own, and the others may have softer PAW files.", "The reference was calculated at its measured structure.", "The remaining notes are on the crystal's structure and ground state.", "The gap of an oxide of Zn, Cd, In or tetravalent Sn in r²SCAN is often half the real one."], "structure": {"cell": {"a": 6.036, "b": 3.473, "c": 6.241, "beta": 99.71}, "sites": [["Hg", "2a", 0, 0, 0], ["Cd", "2d", 0, 0.5, 0.5], ["O", "4i", 0.1336, 0, 0.3123]], "relaxed_in": "r²SCAN", "starting_structure": "a calculated one from the Materials Project"}, "values": {"binding_energy_from_the_valence_band_top_eV": 528.46, "binding_energy_shift_eV": -1.54, "initial_state_part_eV": -2.33, "screening_part_eV": 0.79, "counted_from": "the valence band's top", "reference_counted_from": "the Fermi level"}, "ground_state": {"method": "r²SCAN", "program": "our DFT code", "energy_above_hull_meV_per_atom": 0, "magnetic_order": "none"}, "run_times": {"this_property": ["Our DFT code, r²SCAN DFPT permittivity and Born charges with their ground state (4 atoms, 500 k-points, 500-point k-mesh for the density and further k-points of its own for the field's response): 35 s on 16 vCPUs (AMD EPYC).", "pydefect, image-charge correction: 2 s on 4 vCPUs (AMD EPYC).", "Its runs, timed or not, include those on its reference."]}}